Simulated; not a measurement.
{"formula": "LaPd2GeP", "space_group": "I4mm", "property": "optical response and colour of a metal", "method": {"name": "r²SCAN", "program": "dft", "known_error": "In our tests on 21 metals, its reflectance near 633 nm missed the measured one by 4 percentage points in the median, but by 19 to 28 in copper, TiN and AuAl₂, and in an earlier test by 38 in VN."}, "notes": ["The spectrum is that of independent particles, without local fields or spin–orbit coupling. The free electrons' damping isn't calculated, but taken as 0.1 eV. The transitions between bands are smeared by 0.1 eV, and their lifetimes, which would smooth peaks and dips, are left out.", "A reflectance is a flat surface's at normal incidence, and the colour is that of its mirror reflection in daylight. They and ε are means over polarisations. The film is free-standing and has that mean ε, and the sunlight is AM1.5G. The sphere is far smaller than the wavelength, and a value for a range is a mean over photon energy. The dip is the lowest clear local minimum from 390 to 750 nm, and its place is only rough.", "r²SCAN misplaces the f levels of La, so the transitions from or to them are unreliable.", "The lowest plasmon is taken as the first energy at which ε₁ rises through zero with an ε₂ under 2, or under 5 if that zero is sharp. The strongest peak of energy loss can lie far higher. Over 8 eV ε₁ often grazes zero, so the plasmon can be many eV wide, and another zero could have counted. Its energy hasn't been tested against measurement."], "structure": {"cell": {"a": 4.279, "c": 10.121}, "sites": [["La", "2a", 0, 0, 0], ["Pd", "4b", 0, 0.5, 0.244], ["Ge", "2a", 0, 0, 0.3784], ["P", "2a", 0, 0, 0.6157]], "relaxed_in": "r²SCAN", "starting_structure": "a calculated one from the Open Quantum Materials Database"}, "values": {"unscreened_plasma_energy_of_free_electrons_eV": 4.57, "least_unscreened_plasma_energy_over_polarisations_eV": 4.16, "polarisation_of_plasmon_and_onset": "along c", "lowest_plasmon_eV": 14.49, "interband_onset_eV": null, "reflectance_percent": {"450 nm": 43, "550 nm": 47, "633 nm": 45, "650 nm": 44}, "permittivity_at_633_nm": {"ε1": 3.8, "ε2": 15}, "dip_in_reflectance": {"wavelength_nm": 690, "reflectance_percent": 42}, "interband_ε2": {"0.5 eV": 17, "0.75 eV": 29, "1 eV": 22, "1.25 eV": 16, "1.5 eV": 14, "2 eV": 15, "3 eV": 9.0, "5 eV": 8.0}, "colour_CIELAB": {"L*": 74, "a*": -3, "b*": 4, "C*": 5}, "sunlight_absorbed_by_an_opaque_piece_percent": 49, "daylight_through_a_10_nm_film_percent": 32, "width_of_hyperbolic_range_eV": 0.0, "absorption_of_a_small_sphere_in_water_um2_per_um3": {"400 to 700 nm": 18, "700 to 1350 nm": 8.3}, "mean_interband_ε2_from_800_to_2500_nm": 20}, "ground_state": {"method": "r²SCAN", "program": "dft", "energy_above_hull_meV_per_atom": 42, "magnetic_order": "none"}, "notes_on_the_results": {"notes": ["The free electrons' plasma energy is 4.57 eV (4.2 across c and 5.3 along c). The plasmon is given for light polarised along c, where the crystal conducts best. That polarisation's ε₁ first rises through zero at 1.47 eV, but with an ε₂ of 17 that is too damped to count as a plasmon. The lowest zero that is sharp, or has little loss, is the plasmon at 14.49 eV.", "Up to 8 eV, the mean ε₂ of the transitions between bands has a local peak of 29 at 0.8 eV. For light polarised along c, the ε₂ of the transitions between bands is already over 1 at 0.3 eV, the lowest energy that is looked at, so no onset is given. A clear window, in which it stays under 1 just above the plasmon, is looked for only where the plasmon lies under 5 eV.", "At 633 nm, by axis, ε is 6.7 + 12i across c and −2.2 + 21i along c. Depending on the polarisation, it reflects 40% across c and 56% along c, a contrast of 16 points.", "The absorption of a small sphere of it in water has no strong, clear peak between 0.5 and 5 eV, but rises to 45 μm² per μm³ by 5 eV. The sphere's plasmon needs ε₁ near −3.5 and a small ε₂.", "From 1.82 eV to 2.93 eV, ε₁ is negative for one polarisation and positive for another, and that is the widest of several such stretches. But to count as hyperbolic it has to be larger in size than ε₂ in both, and no such range is 0.05 eV wide. Within that stretch it comes nearest at 2.31 eV, where ε is 5.8 + 13i across c and −5.7 + 13i along c."]}, "run_times": {"this_property": ["r²SCAN single point with independent-particle optics (5 atoms, 600 k-points, 84 bands, k·p interpolation between the k-points): 63 s on 4 vCPUs (AMD EPYC)."]}}